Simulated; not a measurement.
{"series": "Ions by the loss of NH2 from Sn(NH2)X2, in the gas", "what_changes": "the ligand X", "about": "These values are gathered from the members' own records, and the series may have further members that aren't given here. A pair of members is compared in the methods that have both. The methods disagree on it if two put it in opposite orders, each by more than any stated margin, and it's otherwise too close to tell if one is within that margin. Signs are counted likewise. A percentage is null where the mean size is within the margin. Agreement between methods doesn't show that they're right.", "quantities": [{"quantity": "the threshold at 0 K of dissociative attachment, with the electron on what is lost, in eV", "methods_and_checks": ["A threshold is the least energy that an electron has to bring for the parts at rest, with no barrier or resonance calculated, and a negative one means that the step gives out energy. Single points in PySCF, in a triple-zeta basis with diffuse functions (quadruple zeta for CCSD(T)), on ωB97X-D3(BJ) structures, with a shared spin–orbit shift and, unless the value is vertical, zero-point energy. A member may never have been made. Each ion has the lowest form that any start reached. Other isomers weren't searched for, and may lie lower. Thresholds of attachment aren't checked against measurements."], "members": [{"member": "e⁻ + SnH2(NH2) → SnH2 + NH2⁻ (X = H)", "ωB97M-V": 1.41, "PBE0-D3(BJ)": 1.56, "r²SCAN-D4": 1.61, "B2GP-PLYP-D3(BJ)": 1.41, "CCSD(T)": 1.33}, {"member": "e⁻ + SnMe2(NH2) → SnMe2 + NH2⁻ (X = Me)", "ωB97M-V": 1.43, "PBE0-D3(BJ)": 1.58, "r²SCAN-D4": 1.61, "B2GP-PLYP-D3(BJ)": 1.41, "CCSD(T)": 1.36}, {"member": "e⁻ + SnF2(NH2) → SnF2 + NH2⁻ (X = F)", "ωB97M-V": 0.36, "PBE0-D3(BJ)": 0.54, "r²SCAN-D4": 0.59, "B2GP-PLYP-D3(BJ)": 0.32, "CCSD(T)": 0.29}, {"member": "e⁻ + SnCl2(NH2) → SnCl2 + NH2⁻ (X = Cl)", "ωB97M-V": 0.59, "PBE0-D3(BJ)": 0.74, "r²SCAN-D4": 0.77, "B2GP-PLYP-D3(BJ)": 0.54, "CCSD(T)": 0.51}], "agreement": {"margin": 0.05, "all methods": {"on_each_member's_sign": {"agree": 4, "disagree": 0}, "on_each_pair's_order": {"agree": 5, "disagree": 0, "too_close_to_tell": 1}}, "PBE0-D3(BJ) against ωB97M-V": {"on_each_member's_sign": {"agree": 4, "disagree": 0}, "on_each_pair's_order": {"agree": 5, "disagree": 0, "too_close_to_tell": 1}, "mean_difference": 0.158, "mean_absolute_difference_as_percent_of_the_mean_size": 16.6, "mean_absolute_difference_in_changes_between_members_as_percent_of_their_mean_size": 2.2}, "r²SCAN-D4 against ωB97M-V": {"on_each_member's_sign": {"agree": 4, "disagree": 0}, "on_each_pair's_order": {"agree": 5, "disagree": 0, "too_close_to_tell": 1}, "mean_difference": 0.198, "mean_absolute_difference_as_percent_of_the_mean_size": 20.8, "mean_absolute_difference_in_changes_between_members_as_percent_of_their_mean_size": 4.2}, "B2GP-PLYP-D3(BJ) against ωB97M-V": {"on_each_member's_sign": {"agree": 4, "disagree": 0}, "on_each_pair's_order": {"agree": 5, "disagree": 0, "too_close_to_tell": 1}, "mean_difference": -0.0275, "mean_absolute_difference_as_percent_of_the_mean_size": 2.9, "mean_absolute_difference_in_changes_between_members_as_percent_of_their_mean_size": 4.2}, "CCSD(T) against ωB97M-V": {"on_each_member's_sign": {"agree": 4, "disagree": 0}, "on_each_pair's_order": {"agree": 5, "disagree": 0, "too_close_to_tell": 1}, "mean_difference": -0.075, "mean_absolute_difference_as_percent_of_the_mean_size": 7.9, "mean_absolute_difference_in_changes_between_members_as_percent_of_their_mean_size": 1.0}}}, {"quantity": "the threshold at 0 K of dissociative ionisation, in eV", "methods_and_checks": ["A threshold is the least energy that an electron has to bring for the parts at rest, with no barrier or resonance calculated, and a negative one means that the step gives out energy. Single points in PySCF, in a triple-zeta basis with diffuse functions (quadruple zeta for CCSD(T)), on ωB97X-D3(BJ) structures, with a shared spin–orbit shift and, unless the value is vertical, zero-point energy. A member may never have been made. Each ion has the lowest form that any start reached. Other isomers weren't searched for, and may lie lower. The check that follows covers only the members that are marked as within it. On 16 measured thresholds of dissociative ionisation (of halomethanes, three hydrides and three carbonyls), ωB97M-V is off by a mean of 0.25 eV (2.1%), which passes the limit of 3% that was set beforehand, as do its trends."], "members": [{"member": "e⁻ + SnH2(NH2) → SnH2⁺ (as loosely held pieces) + NH2 + 2 e⁻ (X = H)", "note": "SnH2⁺ has 2 stretched or broken Sn–H bonds (2.47 Å) and 1 new H–H contact at a bonding distance (0.76 Å). Without the long bonds, its pieces are Sn (Hirshfeld charge +0.86) and H2 (Hirshfeld charge +0.14). So this value isn't comparable with an intact ion's.", "ωB97M-V": 9.8, "PBE0-D3(BJ)": 9.86, "r²SCAN-D4": 9.96, "B2GP-PLYP-D3(BJ)": 9.67, "CCSD(T)": 9.8}, {"member": "e⁻ + SnMe2(NH2) → SnMe2⁺ + NH2 + 2 e⁻ (X = Me)", "ωB97M-V": 9.76, "PBE0-D3(BJ)": 9.68, "r²SCAN-D4": 9.7, "B2GP-PLYP-D3(BJ)": 9.72, "CCSD(T)": 9.85}, {"member": "e⁻ + SnF2(NH2) → SnF2⁺ + NH2 + 2 e⁻ (X = F)", "ωB97M-V": 12.08, "PBE0-D3(BJ)": 12.03, "r²SCAN-D4": 12.01, "B2GP-PLYP-D3(BJ)": 12.09, "CCSD(T)": 12.16}, {"member": "e⁻ + SnCl2(NH2) → SnCl2⁺ + NH2 + 2 e⁻ (X = Cl)", "ωB97M-V": 11.2, "PBE0-D3(BJ)": 11.12, "r²SCAN-D4": 11.13, "B2GP-PLYP-D3(BJ)": 11.15, "CCSD(T)": 11.24}], "agreement": {"margin": 0.05, "all methods": {"on_each_member's_sign": {"agree": 4, "disagree": 0}, "on_each_pair's_order": {"agree": 5, "disagree": 0, "too_close_to_tell": 1}}, "PBE0-D3(BJ) against ωB97M-V": {"on_each_member's_sign": {"agree": 4, "disagree": 0}, "on_each_pair's_order": {"agree": 5, "disagree": 0, "too_close_to_tell": 1}, "mean_difference": -0.0375, "mean_absolute_difference_as_percent_of_the_mean_size": 0.6, "mean_absolute_difference_in_changes_between_members_as_percent_of_their_mean_size": 5.4}, "r²SCAN-D4 against ωB97M-V": {"on_each_member's_sign": {"agree": 4, "disagree": 0}, "on_each_pair's_order": {"agree": 5, "disagree": 0, "too_close_to_tell": 1}, "mean_difference": -0.01, "mean_absolute_difference_as_percent_of_the_mean_size": 0.8, "mean_absolute_difference_in_changes_between_members_as_percent_of_their_mean_size": 8.4}, "B2GP-PLYP-D3(BJ) against ωB97M-V": {"on_each_member's_sign": {"agree": 4, "disagree": 0}, "on_each_pair's_order": {"agree": 5, "disagree": 0, "too_close_to_tell": 1}, "mean_difference": -0.0525, "mean_absolute_difference_as_percent_of_the_mean_size": 0.5, "mean_absolute_difference_in_changes_between_members_as_percent_of_their_mean_size": 5.1}, "CCSD(T) against ωB97M-V": {"on_each_member's_sign": {"agree": 4, "disagree": 0}, "on_each_pair's_order": {"agree": 5, "disagree": 0, "too_close_to_tell": 1}, "mean_difference": 0.0525, "mean_absolute_difference_as_percent_of_the_mean_size": 0.5, "mean_absolute_difference_in_changes_between_members_as_percent_of_their_mean_size": 3.7}}}, {"quantity": "the threshold at 0 K of dissociative attachment, with the electron on what remains, in eV", "methods_and_checks": ["A threshold is the least energy that an electron has to bring for the parts at rest, with no barrier or resonance calculated, and a negative one means that the step gives out energy. Single points in PySCF, in a triple-zeta basis with diffuse functions (quadruple zeta for CCSD(T)), on ωB97X-D3(BJ) structures, with a shared spin–orbit shift and, unless the value is vertical, zero-point energy. A member may never have been made. Each ion has the lowest form that any start reached. Other isomers weren't searched for, and may lie lower. Thresholds of attachment aren't checked against measurements."], "members": [{"member": "e⁻ + SnH2(NH2) → SnH2⁻ + NH2 (X = H)", "ωB97M-V": 0.94, "PBE0-D3(BJ)": 0.87, "r²SCAN-D4": 0.8, "B2GP-PLYP-D3(BJ)": 0.94, "CCSD(T)": 0.88}, {"member": "e⁻ + SnMe2(NH2) → SnMe2⁻ + NH2 (X = Me)", "ωB97M-V": 1.39, "PBE0-D3(BJ)": 1.34, "r²SCAN-D4": 1.26, "B2GP-PLYP-D3(BJ)": 1.35, "CCSD(T)": 1.32}, {"member": "e⁻ + SnF2(NH2) → SnF2⁻ + NH2 (X = F)", "ωB97M-V": -0.04, "PBE0-D3(BJ)": -0.04, "r²SCAN-D4": -0.04, "B2GP-PLYP-D3(BJ)": -0.08, "CCSD(T)": -0.05}, {"member": "e⁻ + SnCl2(NH2) → SnCl2⁻ + NH2 (X = Cl)", "ωB97M-V": -0.34, "PBE0-D3(BJ)": -0.33, "r²SCAN-D4": -0.35, "B2GP-PLYP-D3(BJ)": -0.38, "CCSD(T)": -0.34}], "agreement": {"margin": 0.05, "all methods": {"on_each_member's_sign": {"agree": 3, "disagree": 0, "too_close_to_tell": 1}, "on_each_pair's_order": {"agree": 6, "disagree": 0}}, "PBE0-D3(BJ) against ωB97M-V": {"on_each_member's_sign": {"agree": 3, "disagree": 0, "too_close_to_tell": 1}, "on_each_pair's_order": {"agree": 6, "disagree": 0}, "mean_difference": -0.0275, "mean_absolute_difference_as_percent_of_the_mean_size": 4.8, "mean_absolute_difference_in_changes_between_members_as_percent_of_their_mean_size": 4.7}, "r²SCAN-D4 against ωB97M-V": {"on_each_member's_sign": {"agree": 3, "disagree": 0, "too_close_to_tell": 1}, "on_each_pair's_order": {"agree": 6, "disagree": 0}, "mean_difference": -0.07, "mean_absolute_difference_as_percent_of_the_mean_size": 10.3, "mean_absolute_difference_in_changes_between_members_as_percent_of_their_mean_size": 8.8}, "B2GP-PLYP-D3(BJ) against ωB97M-V": {"on_each_member's_sign": {"agree": 3, "disagree": 0, "too_close_to_tell": 1}, "on_each_pair's_order": {"agree": 6, "disagree": 0}, "mean_difference": -0.03, "mean_absolute_difference_as_percent_of_the_mean_size": 4.4, "mean_absolute_difference_in_changes_between_members_as_percent_of_their_mean_size": 1.9}, "CCSD(T) against ωB97M-V": {"on_each_member's_sign": {"agree": 3, "disagree": 0, "too_close_to_tell": 1}, "on_each_pair's_order": {"agree": 6, "disagree": 0}, "mean_difference": -0.035, "mean_absolute_difference_as_percent_of_the_mean_size": 5.2, "mean_absolute_difference_in_changes_between_members_as_percent_of_their_mean_size": 4.2}}}]}